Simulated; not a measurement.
{"formula": "K2Mn(SO4)F3", "space_group": "P2_1/c", "property": "Bader charges", "method": {"name": "r²SCAN+U (U = 1.7 eV on Mn), with Bader's analysis of the density", "program": "our DFT code", "known_error": "In our tests on over 100 crystals, our DFT code's and VASP's mean charges of an element differed by 0.01 e in the median, and by about 0.3 e at most, in perchlorates, where our DFT code's match a calculation with all the electrons."}, "notes": ["Sites are numbered by element in the order of the structure's list, and are given only where an element's atoms differ by 0.05 e or more.", "A Bader charge is not an oxidation state: in a salt it's usually smaller, and in an alloy it also counts how the atoms share the space.", "Our own script averages the atoms' charges, and gives any maximum of the density on a bond between two like atoms of a non-metal or metalloid to those atoms.", "The remaining notes are on the crystal's structure and ground state.", "In our tests on oxides, the gap in r²SCAN with a U missed measured ones by 0.5 eV on average, and was about as often too wide as too narrow.", "r²SCAN+U can choose the wrong magnetic order, or give one to a crystal that really has none."], "values": {"mean_charges_e": {"K": 0.91, "Mn": 2.0, "S": 4.07, "O": -1.41, "F": -0.74}, "charges_of_unlike_sites_e": {"O1": -1.43, "O2": -1.43, "O3": -1.43, "O4": -1.37, "F1": -0.72, "F2": -0.78, "F3": -0.73}, "mean_basin_volumes_Å3": {"K": 20.3, "Mn": 7.6, "S": 3.5, "O": 16.8, "F": 15.4}}, "structure": {"cell": {"a": 7.238, "b": 10.766, "c": 8.488, "beta": 92.47}, "sites": [["K", "4e", 0.1892, 0.1913, 0.3285], ["K", "4e", 0.3053, 0.6914, 0.8264], ["Mn", "2a", 0, 0, 0], ["Mn", "2b", 0.5, 0, 0], ["S", "4e", 0.2505, 0.0009, 0.6871], ["O", "4e", 0.1099, 0.063, 0.7836], ["O", "4e", 0.1673, 0.6, 0.0939], ["O", "4e", 0.3423, 0.0942, 0.5935], ["O", "4e", 0.3926, 0.5605, 0.3004], ["F", "4e", 0.0276, 0.6629, 0.4462], ["F", "4e", 0.2388, 0.4984, 0.6109], ["F", "4e", 0.4769, 0.1629, 0.938]], "relaxed_in": "r²SCAN+U (U = 1.7 eV on Mn)", "starting_structure": "a calculated one from the Materials Project"}, "ground_state": {"method": "r²SCAN+U", "program": "our DFT code", "energy_above_hull_meV_per_atom": 0, "magnetic_order": "ferrimagnetic"}, "notes_on_the_results": {"notes": ["The remaining notes are on the crystal's structure and ground state.", "Its opposed Mn moments are equal, as in an antiferromagnet, and it counts as ferrimagnetic only because no symmetry relates their sites."]}, "run_times": {"this_property": ["Our DFT code, r²SCAN+U single point with Bader charges (44 atoms, 60 k-points, spin-polarised): 96 s on 16 vCPUs (AMD EPYC)."]}}